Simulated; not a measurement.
{"formula": "Ba3(PO4)2", "space_group": "P2_1/c", "property": "phonon spectrum", "method": {"name": "harmonic phonons by finite displacements in r²SCAN", "program": "Our DFT code for the forces and phonopy 4.13 for the dynamical matrices, with our own scripts for the force constants, their interpolation and the sums", "known_error": "In our tests of r²SCAN, 11 of 136 crystals with a measured structure had an imaginary mode, and in 7 crystals whose lowest mode was at 20i to 73i cm⁻¹, VASP's lay within 9 cm⁻¹ of it. Those tests had phonopy's usual interpolation, and not this one, which hasn't been tested against measurement. It's least sure for the softest sound waves, which it can make too stiff or too soft, above all in layers, chains or molecules."}, "notes": ["The force constants are from frozen waves at 8 distinct wavevectors, on a superlattice that is at least 11 Å across.", "The LO–TO splitting is from Born charges and ε∞ found by perturbation theory in our DFT code with r²SCAN.", "The optical frequencies at Γ are without the shift of the longitudinal modes.", "The zone's boundary is listed only where a wave doubles the cell.", "A negative frequency is an imaginary one.", "Wavevectors q are in the reciprocal axes of the conventional cell.", "The remaining notes are on the crystal's structure and ground state.", "The gap in r²SCAN is typically 20 to 30% too narrow, by our tests."], "caution": "Some of these results are doubtful; see the notes after them.", "values": {"has_imaginary_modes": true, "most_imaginary_frequency_cm-1": -30, "most_imaginary_at": "q = (1/2, 0, 0)", "highest_frequency_cm-1": 1103, "optical_frequencies_at_gamma_cm-1": [29, 35, 35, 37, 43, 62, 67, 67, 72, 78, 89, 92, 94, 94, 96, 102, 111, 112, 117, 117, 133, 134, 148, 151, 153, 159, 159, 160, 164, 168, 169, 174, 174, 179, 182, 203, 207, 221, 245, 393, 395, 396, 405, 414, 416, 424, 432, 541, 543, 547, 550, 555, 558, 561, 562, 572, 573, 585, 592, 940, 940, 941, 942, 988, 995, 1001, 1007, 1008, 1008, 1008, 1016, 1020, 1024, 1060, 1076], "highest_longitudinal_frequency_at_gamma_cm-1": 1099, "frequencies_at_zone_boundary_cm-1": {"q = (1/2, 0, 0)": [-30, -25, -12, 20, 44, 54, 57, 61, 65, 66, 70, 81, 82, 91, 91, 96, 96, 96, 100, 104, 115, 115, 138, 145, 149, 151, 152, 154, 155, 156, 169, 176, 179, 182, 187, 190, 191, 197, 202, 207, 211, 213, 392, 395, 397, 400, 412, 415, 427, 430, 543, 544, 545, 547, 561, 564, 567, 568, 573, 576, 584, 589, 940, 941, 941, 942, 990, 995, 997, 1007, 1009, 1012, 1026, 1030, 1033, 1033, 1066, 1103], "q = (1/2, 1/2, 1/2)": [-22, -22, 36, 36, 46, 46, 61, 61, 71, 71, 76, 76, 83, 83, 92, 92, 94, 94, 105, 105, 129, 129, 137, 137, 141, 141, 153, 153, 155, 155, 171, 171, 184, 184, 184, 184, 191, 191, 202, 202, 210, 210, 395, 395, 398, 398, 420, 420, 426, 426, 545, 545, 547, 547, 561, 561, 564, 564, 580, 580, 584, 584, 940, 940, 941, 941, 993, 993, 1000, 1000, 1012, 1012, 1014, 1014, 1046, 1046, 1082, 1082], "q = (1/2, 1/2, 0)": [-22, -22, -2, -2, 46, 46, 50, 50, 64, 64, 80, 80, 89, 89, 90, 90, 96, 96, 108, 108, 116, 116, 142, 142, 148, 148, 153, 153, 159, 159, 171, 171, 180, 180, 185, 185, 192, 192, 206, 206, 213, 213, 393, 393, 399, 399, 420, 420, 424, 424, 543, 543, 547, 547, 562, 562, 564, 564, 580, 580, 584, 584, 940, 940, 941, 941, 994, 994, 1000, 1000, 1012, 1012, 1017, 1017, 1041, 1041, 1085, 1085], "q = (1/2, 0, 1/2)": [-17, -17, 44, 44, 50, 50, 59, 59, 66, 66, 78, 78, 87, 87, 92, 92, 98, 98, 106, 106, 118, 118, 135, 135, 141, 141, 153, 153, 157, 157, 168, 168, 178, 178, 186, 186, 200, 200, 201, 201, 211, 211, 395, 395, 399, 399, 414, 414, 430, 430, 544, 544, 547, 547, 562, 562, 567, 567, 574, 574, 587, 587, 940, 940, 941, 941, 994, 994, 1002, 1002, 1007, 1007, 1027, 1027, 1034, 1034, 1086, 1086], "q = (0, 0, 1/2)": [-15, -15, 25, 25, 37, 37, 51, 51, 58, 58, 72, 72, 84, 84, 85, 85, 91, 91, 103, 103, 110, 110, 121, 121, 153, 153, 159, 159, 164, 164, 165, 165, 173, 173, 179, 179, 188, 188, 206, 206, 244, 244, 395, 395, 400, 400, 413, 413, 430, 430, 545, 545, 551, 551, 559, 559, 559, 559, 572, 572, 588, 588, 941, 941, 941, 941, 996, 996, 1003, 1003, 1006, 1006, 1016, 1016, 1055, 1055, 1071, 1071], "q = (0, 1/2, 1/2)": [-13, -13, 21, 21, 30, 30, 51, 51, 57, 57, 74, 74, 81, 81, 89, 89, 99, 99, 99, 99, 117, 117, 123, 123, 143, 143, 154, 154, 164, 164, 168, 168, 172, 172, 179, 179, 185, 185, 216, 216, 244, 244, 397, 397, 397, 397, 416, 416, 425, 425, 545, 545, 550, 550, 559, 559, 559, 559, 580, 580, 585, 585, 940, 940, 942, 942, 997, 997, 998, 998, 1011, 1011, 1017, 1017, 1056, 1056, 1067, 1067], "q = (0, 1/2, 0)": [22, 22, 29, 29, 42, 42, 54, 54, 62, 62, 66, 66, 88, 88, 91, 91, 97, 97, 107, 107, 116, 116, 125, 125, 137, 137, 151, 151, 159, 159, 164, 164, 167, 167, 177, 177, 182, 182, 212, 212, 262, 262, 394, 394, 401, 401, 418, 418, 424, 424, 542, 542, 549, 549, 557, 557, 561, 561, 580, 580, 590, 590, 940, 940, 941, 941, 990, 990, 1005, 1005, 1009, 1009, 1015, 1015, 1047, 1047, 1076, 1076]}, "dispersion_cm-1": {"(ζ, 0, 0)": {"ζ = 0": [0, 0, 0, 29, 35, 35, 38, 43, 62, 67, 67, 72, 78, 89, 92, 94, 94, 96, 102, 111, 113, 117, 117, 133, 134, 151, 153, 156, 159, 159, 160, 163, 168, 174, 175, 178, 182, 203, 207, 212, 243, 245, 393, 395, 396, 405, 414, 417, 424, 432, 543, 543, 547, 550, 558, 561, 562, 563, 572, 573, 585, 592, 940, 941, 941, 942, 988, 995, 1001, 1007, 1007, 1009, 1012, 1020, 1024, 1060, 1076, 1100], "ζ = 1/4*": [-17, 12, 15, 31, 39, 40, 49, 62, 64, 70, 73, 76, 78, 85, 90, 94, 97, 97, 103, 109, 110, 121, 123, 132, 147, 152, 155, 155, 158, 159, 167, 170, 171, 178, 180, 182, 186, 202, 202, 209, 226, 228, 392, 395, 399, 401, 413, 414, 429, 429, 541, 546, 547, 547, 559, 563, 565, 565, 573, 574, 587, 589, 939, 941, 941, 942, 990, 997, 999, 1007, 1007, 1014, 1020, 1021, 1031, 1047, 1067, 1100], "ζ = 1/2": [-30, -25, -12, 20, 44, 54, 57, 61, 65, 66, 70, 81, 82, 91, 91, 96, 96, 96, 100, 104, 115, 115, 138, 145, 149, 151, 152, 154, 155, 156, 169, 176, 179, 182, 187, 190, 191, 197, 202, 207, 211, 213, 392, 395, 397, 400, 412, 415, 427, 430, 543, 544, 545, 547, 561, 564, 567, 568, 573, 576, 584, 589, 940, 941, 941, 942, 990, 995, 997, 1007, 1009, 1012, 1026, 1030, 1033, 1033, 1066, 1103]}, "(0, ζ, 0)": {"ζ = 0": [0, 0, 0, 29, 35, 35, 37, 44, 62, 67, 67, 72, 78, 91, 94, 94, 96, 99, 102, 111, 112, 117, 129, 134, 134, 148, 151, 153, 159, 159, 160, 165, 168, 169, 174, 175, 179, 182, 207, 221, 245, 273, 393, 395, 397, 405, 414, 416, 424, 432, 541, 543, 549, 550, 555, 558, 561, 562, 573, 585, 588, 592, 940, 941, 941, 942, 988, 996, 1001, 1007, 1008, 1009, 1016, 1020, 1024, 1060, 1076, 1076], "ζ = 1/4*": [15, 19, 24, 33, 36, 37, 43, 45, 60, 62, 71, 76, 76, 91, 94, 95, 96, 99, 101, 110, 113, 119, 125, 131, 134, 145, 149, 153, 158, 160, 162, 165, 168, 168, 174, 176, 181, 182, 208, 217, 251, 270, 393, 395, 398, 404, 415, 419, 422, 430, 541, 543, 549, 550, 556, 558, 561, 562, 576, 584, 589, 592, 940, 941, 941, 942, 988, 994, 1002, 1007, 1008, 1009, 1016, 1016, 1034, 1056, 1076, 1076], "ζ = 1/2": [22, 22, 29, 29, 42, 42, 54, 54, 62, 62, 66, 66, 88, 88, 91, 91, 97, 97, 107, 107, 116, 116, 125, 125, 137, 137, 151, 151, 159, 159, 164, 164, 167, 167, 177, 177, 182, 182, 212, 212, 262, 262, 394, 394, 401, 401, 418, 418, 424, 424, 542, 542, 549, 549, 557, 557, 561, 561, 580, 580, 590, 590, 940, 940, 941, 941, 990, 990, 1005, 1005, 1009, 1009, 1015, 1015, 1047, 1047, 1076, 1076]}, "(0, 0, ζ)": {"ζ = 0": [0, 0, 0, 29, 35, 35, 37, 43, 62, 67, 67, 72, 78, 89, 92, 94, 96, 97, 103, 111, 116, 117, 117, 133, 134, 151, 153, 159, 159, 160, 163, 166, 168, 174, 175, 179, 182, 187, 203, 207, 245, 252, 395, 396, 396, 405, 414, 416, 424, 432, 543, 547, 550, 551, 556, 558, 561, 562, 572, 573, 585, 592, 940, 941, 941, 942, 995, 1001, 1001, 1007, 1007, 1009, 1014, 1020, 1024, 1060, 1076, 1077], "ζ = 1/4*": [-4, 16, 20, 27, 32, 32, 45, 46, 58, 63, 69, 74, 77, 87, 89, 90, 94, 99, 101, 108, 110, 114, 121, 124, 145, 153, 157, 159, 163, 163, 163, 166, 173, 174, 174, 181, 186, 187, 203, 207, 244, 249, 395, 396, 398, 404, 413, 415, 426, 432, 544, 547, 550, 551, 557, 558, 560, 561, 572, 573, 586, 591, 940, 941, 941, 942, 995, 998, 1002, 1006, 1006, 1008, 1014, 1019, 1037, 1061, 1072, 1075], "ζ = 5/12*": [-16, -8, 25, 25, 34, 37, 49, 54, 57, 59, 69, 75, 81, 85, 86, 87, 91, 93, 102, 104, 109, 111, 121, 121, 152, 154, 159, 159, 164, 164, 165, 165, 173, 173, 178, 181, 187, 188, 205, 207, 243, 246, 395, 396, 399, 401, 413, 414, 429, 431, 545, 546, 551, 551, 558, 559, 559, 560, 572, 572, 587, 589, 941, 941, 941, 942, 995, 996, 1003, 1004, 1006, 1007, 1015, 1017, 1049, 1059, 1070, 1072], "ζ = 1/2": [-15, -15, 25, 25, 37, 37, 51, 51, 58, 58, 72, 72, 84, 84, 85, 85, 91, 91, 103, 103, 110, 110, 121, 121, 153, 153, 159, 159, 164, 164, 165, 165, 173, 173, 179, 179, 188, 188, 206, 206, 244, 244, 395, 395, 400, 400, 413, 413, 430, 430, 545, 545, 551, 551, 559, 559, 559, 559, 572, 572, 588, 588, 941, 941, 941, 941, 996, 996, 1003, 1003, 1006, 1006, 1016, 1016, 1055, 1055, 1071, 1071]}}, "density_of_states": {"bin_width_cm-1": 100, "percent_of_modes": [21, 26, 5, 5, 6, 15, 0, 0, 0, 8, 12, 0], "percent_imaginary": 1.4}, "mean_frequency_cm-1": null, "zero_point_energy_meV_per_atom": null, "vibrational_entropy_J_per_K_mol_atoms": null, "isochoric_heat_capacity_J_per_K_mol_atoms": null}, "measured": ["Measured on Ba3(PO4)2 (R-3m): highest zone-centre phonon 1043 cm⁻¹ (powder, Raman)."], "structure": {"cell": {"a": 5.75, "b": 10.293, "c": 10.389, "beta": 121.67}, "sites": [["Ba", "2a", 0, 0, 0], ["Ba", "4e", 0.1153, 0.1367, 0.6718], ["P", "4e", 0.3041, 0.6819, 0.2594], ["O", "4e", 0.1597, 0.6213, 0.3358], ["O", "4e", 0.217, 0.6038, 0.1137], ["O", "4e", 0.2198, 0.6739, 0.7214], ["O", "4e", 0.3837, 0.1751, 0.1332]], "relaxed_in": "r²SCAN", "starting_structure": "a guess, made by putting other elements into another crystal's structure, and relaxing or resizing it with learned potentials"}, "ground_state": {"method": "r²SCAN", "program": "our DFT code", "energy_above_hull_meV_per_atom": 120, "magnetic_order": "none"}, "notes_on_the_results": {"notes": ["For the interpolation, each force constant, apart from the dipoles' part, which is summed by Ewald's method, is shared among its pair's periodic images, with weights that fall as the seventh power of their distance, and the shares are then adjusted to meet Born and Huang's conditions of rotational invariance and zero stress. That leaves the modes at the superlattice's own wavevectors as they were calculated.", "There are imaginary modes at 6 of the 8 wavevectors that were calculated. The lowest calculated mode is 30i cm⁻¹ at q = (1/2, 0, 0). It has 65% of its kinetic energy on Ba and 28% on O. O moves furthest. So the crystal would distort at 0 K, unless zero-point motion prevents it. Heat can make such a structure stable, which harmonic phonons can't show.", "The sums over the modes don't count as values, since they need every mode to be real. With every imaginary mode, which is 1.4% of all, taken as a real one of the same size, the sums over the zone give a mean frequency of 399 cm⁻¹, a zero-point energy of 74.2 meV per atom, and at 298 K an entropy of 26.1 and a heat capacity of 18.0 J/(K·mol of atoms). The lowest gap in the spectrum runs from 273 to 392 cm⁻¹.", "The dispersion's lines are in the reciprocal axes of the conventional cell, and run from Γ up to the wave that doubles the primitive cell. A point with * is interpolated, which is least sure for the lowest branches, and can make a real mode imaginary, or an imaginary one real. At ζ = 0 the longitudinal modes have their shift for that direction.", "The remaining notes are on the crystal's structure and ground state.", "The crystal lies 120 meV per atom above another structure of this formula, a measured one (COD 1544726) in space group R-3m."]}, "run_times": {"this_property": ["Our DFT code, r²SCAN single point (26 atoms, 32 k-points): 41 s on 4 vCPUs (Intel Xeon).", "Our DFT code, r²SCAN single point, 185 runs: from 11 s (26 atoms, 32 k-points) to 57 s (52 atoms, 16 k-points) on 16 vCPUs, summing to 88 min.", "Our DFT code, r²SCAN DFPT permittivity and Born charges with their ground state (26 atoms, 24 k-points, further k-points of its own for the field's response): 21 s on 16 vCPUs (Intel Xeon).", "phonopy, phonon spectrum and thermal properties from given force constants (26 atoms): 15 s on 4 vCPUs (Intel Xeon).", "phonopy, phonon spectrum and thermal properties from given force constants (26 atoms): 45 s on 1 vCPU (Intel Xeon).", "phonopy, phonon density of states from given force constants (26 atoms): 9 s on 1 vCPU (Intel Xeon).", "phonopy, phonon dispersion from given force constants (26 atoms): 1 s on 1 vCPU (Intel Xeon).", "Together these used 24 vCPU-hours."]}}